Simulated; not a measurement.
{"formula": "C10H4Br4N2", "space_group": "P-1", "property": "band gap under pressure", "method": {"name": "r²SCAN+rVV10, from cells of slightly less and more volume with the shape and atoms relaxed, at 0 K", "program": "dft", "known_error": "In our tests of r²SCAN on nine mostly stiff crystals without moments, the gap's dE/d ln V was on average 1.0 eV from the measured one and its dE/dP 7 meV per GPa, though a soft crystal's error per GPa can be many times that."}, "notes": ["Its molecules, chains or layers are only weakly bound to one another, so the modulus, and any slope per GPa, is rough.", "The remaining notes are on the crystal's structure and ground state.", "In a crystal of molecules, the gap in r²SCAN+rVV10 was typically 35 to 45% narrower than by G₀W₀ in our tests."], "structure": {"cell": {"a": 7.388, "b": 7.887, "c": 10.969, "alpha": 96.4, "beta": 105.55, "gamma": 95.65}, "sites": [["C", "2i", 0.0032, 0.2118, 0.2624], ["C", "2i", 0.0268, 0.6343, 0.7867], ["C", "2i", 0.1298, 0.4683, 0.199], ["C", "2i", 0.1524, 0.9025, 0.7156], ["C", "2i", 0.1875, 0.1695, 0.2953], ["C", "2i", 0.188, 0.8937, 0.596], ["C", "2i", 0.2727, 0.028, 0.8098], ["C", "2i", 0.332, 0.2817, 0.2783], ["C", "2i", 0.4118, 0.1363, 0.7826], ["C", "2i", 0.4302, 0.1129, 0.6595], ["H", "2i", 0.2171, 0.0535, 0.3372], ["H", "2i", 0.4774, 0.2542, 0.3039], ["H", "2i", 0.4622, 0.8066, 0.3665], ["H", "2i", 0.5046, 0.2347, 0.855], ["N", "2i", 0.3032, 0.4285, 0.2303], ["N", "2i", 0.3207, 0.9913, 0.5674], ["Br", "2i", 0.0358, 0.7233, 0.4611], ["Br", "2i", 0.0978, 0.6786, 0.1321], ["Br", "2i", 0.2503, 0.0501, 0.978], ["Br", "2i", 0.2719, 0.5682, 0.8254]], "relaxed_in": "r²SCAN+rVV10", "starting_structure": "a measured one from the Crystallography Open Database"}, "values": {"gap_slope_with_pressure_meV_per_GPa": null, "gap_slope_with_log_volume_eV": null, "least_direct_gap_slope_with_log_volume_eV": 1.69, "hydrostatic_bulk_modulus_GPa": 9.6}, "ground_state": {"method": "r²SCAN+rVV10", "program": "dft", "energy_above_hull_meV_per_atom": 313, "band_gap_eV": 3.71, "magnetic_order": "none"}, "notes_on_the_results": {"notes": ["With 2% less and more volume (steps of 0.02 in ln V), and the shape and atoms relaxed, the pressure changes by +0.21 and −0.17 GPa, which is a bulk modulus of 9.6 GPa. Each 1% of volume changes a by 0.30%, b by 0.37% and c by 0.25%, and the angles too.", "The r²SCAN+rVV10 gap changes by −53 meV when squeezed and by +44 meV when stretched. Those make no single slope, as the bottom of the conduction bands moves to another k-point when stretched. The squeezed side alone gives a dE/d ln V of 2.64 eV and the stretched side 2.19, and neither counts as a result.", "The least direct gap changes by −35 meV when squeezed and by +32 meV when stretched, so its dE/d ln V is 1.69 eV and its dE/dP is −176.5 meV per GPa."]}, "run_times": {"this_property": ["r²SCAN+rVV10 relaxation in a fixed cell, 11 runs (40 atoms, 72 k-points): from 24 s (1 step) to 2.5 min (8 steps) on 16 vCPUs, summing to 14 min.", "r²SCAN+rVV10 single point with band energies, 3 runs (40 atoms, 18 k-points, bands at 43 k-points): 8 to 18 s each on 16 vCPUs, summing to 35 s.", "Together these used 4.0 vCPU-hours."]}}